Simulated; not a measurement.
{"formula": "NaNiMnTe3", "space_group": "P2_1/m", "property": "electric field gradients and quadrupole couplings", "method": {"name": "r²SCAN", "program": "our DFT code", "known_error": "In our tests on 74 crystals, none a known magnet or with a U, 83 quadrupole couplings lay typically 10% from the measured ones, but small ones can be far off, and in four salts with nearly degenerate d orbitals Fe's Mössbauer splittings were mostly 1.6 to 3 times too large."}, "notes": ["The gradients are for atoms at rest. Vzz is the tensor's principal value of largest size. A coupling is the size of eQVzz/h, for the isotope's tabulated quadrupole moment Q (Stone, IAEA, INDC(NDS)-0833, 2021). A site's number counts its element's sites in the structure's order.", "Spin–orbit coupling is left out, which can move the gradients at and beside Te. In our tests it moved some heavy elements' by next to nothing, and Bi's in Bi₂Se₃ by over half.", "The gradient at Ni is less sure than the known error says. In our repeats of gradients over 0.3 × 10²¹ V/m² that passed our other checks, our DFT code's and VASP's sizes differed by over a quarter at 17 of 48 sites of Ni and 12 of 44 of Ir, against 4% of all others.", "The gradients are those of the magnetic state, whose order, uneven filling of the orbitals or slight distortion can give a site a gradient or an asymmetry that the structure's symmetry forbids. Where it makes a site's atoms differ, the largest is given. An NQR line leaves out the hyperfine field of that order, which would split it.", "The remaining notes are on the crystal's structure and ground state.", "r²SCAN can give a metal moments that are too large, or that the real one lacks, and can choose the wrong order."], "caution": "Some of these results are doubtful; see the notes after them.", "values": {"sites": {"Na": {"Vzz_1e21_V_per_m2": 0.43, "asymmetry": 0.11, "Vzz_axis": "at 88° to its shortest bond (to Te)", "isotope": "23Na", "quadrupole_coupling_size_MHz": 1.08, "highest_NQR_line_MHz": 0.54}, "Ni": {"Vzz_1e21_V_per_m2": 1.91, "asymmetry": 0.21, "isotope": "61Ni", "quadrupole_coupling_size_MHz": 7.47, "highest_NQR_line_MHz": 3.76}, "Mn": {"Vzz_1e21_V_per_m2": 1.18, "asymmetry": 0.16, "isotope": "55Mn", "quadrupole_coupling_size_MHz": 9.41, "highest_NQR_line_MHz": 2.81}, "Te1": {"Vzz_1e21_V_per_m2": -6.9, "asymmetry": 0.1}, "Te2": {"Vzz_1e21_V_per_m2": -13.2, "asymmetry": 0.11}, "Te3": {"Vzz_1e21_V_per_m2": -12.4, "asymmetry": 0.16}}}, "structure": {"cell": {"a": 8.088, "b": 3.961, "c": 10.115, "beta": 105.73}, "sites": [["Na", "2e", 0.2679, 0.25, 0.2054], ["Ni", "2e", 0.4337, 0.25, 0.9195], ["Mn", "2e", 0.828, 0.25, 0.3469], ["Te", "2e", 0.4077, 0.25, 0.6622], ["Te", "2e", 0.7517, 0.25, 0.0554], ["Te", "2e", 0.9303, 0.25, 0.6393]], "relaxed_in": "r²SCAN", "starting_structure": "a calculated one from the Alexandria database"}, "ground_state": {"method": "r²SCAN", "program": "our DFT code", "energy_above_hull_meV_per_atom": 102, "magnetic_order": "ferrimagnetic", "kind_of_order_is_decided_in_this_method": false}, "notes_on_the_results": {"notes": ["At Ni, Mn, Te1, Te2 and Te3, a coarser mesh of k-points may change the gradient by up to a quarter, or by 0.04 × 10²¹ V/m² where it is small.", "The remaining notes are on the crystal's structure and ground state.", "The magnetic order is undecided, since the lowest states are too close to rank with confidence."]}, "run_times": {"this_property": ["Our DFT code, r²SCAN single point with electric field gradients, 2 runs (12 atoms, spin-polarised): 83 s (280 k-points) and 3.7 min (600 k-points) on 16 vCPUs (Intel Xeon)."]}}